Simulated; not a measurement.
{"material": "amorphous HfAl₂O₅", "defect": "Si in place of Al", "method": "These results are calculated by density functional theory, in the hybrid HSE06 unless a key names another functional. The film is modelled by 6 periodic cells, with no surface, which were chosen from 8 for a low energy and a wide gap. First the learned potential PET-MAD-S 1.6 quenched them from the melt at about 70 K/ps, with springs to keep hot anions from pairing. r²SCAN then aged each by keeping whichever of over 100 local disturbances lowered it, and r²SCAN+rVV10 relaxed it to zero stress. Plain r²SCAN then relaxed its atoms once more. Each site is a random Al atom of a cell. The film only relaxes about the defect, and isn't melted or annealed with it, so an impurity that was there during growth may be bonded otherwise. Our plane-wave PAW DFT code relaxed each charge at fixed volume and spin, first in r²SCAN (500 eV) from distorted starts and from the neighbouring charges' structures, and then in HSE06 (450 eV) from the best of those, at the k-point (¼, ¼, ¼), with Γ too for the band edges. Spin–orbit coupling and zero-point motion are left out. Charged cells have Kumagai and Oba's correction, and vertical levels that of Gake et al., both in our own code, with the film's dielectric constants from perturbation theory in r²SCAN, at Γ in one to three of its cells.", "known_error": "In our tests, mostly on vacancies, H and main-group guests in oxides and nitrides, a site's thermodynamic level in HSE06 moved by 0.05 eV in VASP at the same structures (root mean square), by 0.2 in a cell four times as large, and by 0.2 with 60% more starts, which moved a mean of six sites by 0.1. Most hardly moved, and a few by 1 eV or more. Those starts moved HSE06's vertical levels by 0.4 eV, and formation energies in both HSE06 and r²SCAN by 0.2, apart from two sites in Si₃N₄. Where we compared them, HSE06's gaps of such cells lay from about 1.5 eV under measured ones (SiO₂ and AlN) to about 1 over (Nb₂O₅), so whether a level near an edge is in a real film's gap isn't settled.", "check_against_measurements": "In HSE06, eleven vertical levels in amorphous oxides were 0.9 eV from measured absorption, photoemission and detrapping energies (root mean square), which misses our bar of 0.6, though an absorption also has the attraction that these leave out. The error in a change was 1.2 eV, against 2.1 for predicting none. HSE06's thermodynamic levels in two silicate glasses failed against redox potentials in melts: under 80% of pairs were in order, and changes were worse than predicting none. A melt compensates each charge and these cells don't, and the errors follow the defect's charge, by about 1 eV for each unit.", "definitions": "A level is the Fermi level at which two relaxed charges are equal in energy, whatever barrier lies between them. A vertical level keeps the atoms of its first charge, and has no attraction between electron and hole. Each method's edges are its own highest filled and lowest empty levels of the same cell with nothing added. They can be tail states, and they and the film's own traps can lie on the miscoordinated atoms that a fast quench leaves. U is the level at which a charge gains an electron less that at which it loses one. It is given only at sites where every carrier is on or beside the defect, and the spin on the Si changes in both steps with no bond between anions made or broken, so its mean needn't be the difference of the mean levels. A carrier counts as spread if under about half of it lies in a sphere of 15 atoms' volume. So small a cell can't hold a shallow, hydrogen-like state. A state with no unpaired electron is spin-restricted. Each method has its own state of each charge, which is the lowest that it found, except that one with a spread carrier has to be 0.7 eV lower to count, and one with a carrier trapped elsewhere 0.5 eV. Charges that weren't tried can be lower, as the film itself can trap further carriers. A bond is any contact within 0.45 Å of the covalent radii's sum that no third atom bridges at over 80°. Formation energies have the Fermi level at the method's own valence edge, and exchange atoms with Si and fcc Al. They leave out what the glass itself gained, where undoing the defect shows a gain. If the Si held all the change, its formal valence would be the charge plus 3. An atom's spin or share is that in its Voronoi cell.", "charges_tried": ["+1", "0", "−1"], "site": "2 of 6", "place_angstrom": [10.55, 3.86, 3.59], "bonds_of_the_Al_that_was_there_in_r2scan": "O at 1.76, O at 1.77, O at 1.78, O at 1.82 Å", "the_host_cells_atoms_by_number_of_bonds_in_r2scan": {"Al": {"4": 13, "5": 8, "6": 7}, "Hf": {"6": 6, "7": 7, "8": 1}, "O": {"2": 2, "3": 49, "4": 19}}, "structure_before_relaxing_made_from_the_r2scan_host": {"lattice_angstrom": [[10.732, -0.236, -0.228], [-0.23, 10.615, 0.02], [-0.227, 0.023, 10.949]], "positions_angstrom": {"Al1": [4.7, 9.43, 9.65], "Al2": [2.92, 1.14, 8.83], "Al3": [5.49, 3.4, 0.52], "Al4": [5.31, 6.59, 3.25], "Al5": [2.24, 4.52, 8.93], "Al6": [5.73, 9.26, 7.14], "Al7": [6.22, 8.2, 0.74], "Al8": [2.58, 7.55, 4.81], "Al9": [5.25, 9.54, 4.17], "Al10": [9.05, 7.23, 0.06], "Al11": [7.95, 2.32, 3.15], "Al12": [4.5, 2.11, 3.25], "Al13": [7.86, 7.38, 3.32], "Al14": [5.04, 6.18, 6.59], "Al15": [5.91, 1.43, 9.15], "Al16": [9.43, 2.27, 7.7], "Al17": [-0.6, 1.37, 5.15], "Al18": [4.65, 0.27, 1.13], "Al19": [2.67, 4.89, 3.55], "Al20": [5.08, 3.78, 8.22], "Al21": [0.62, 2.43, 10.45], "Al22": [8.09, 4.91, 1.52], "Al23": [1.06, 1.83, 2.57], "Al24": [8.66, 4.99, 9.36], "Al25": [5.43, 4.01, 4.84], "Al26": [6.66, 6.83, 8.88], "Al27": [0.74, 5.28, 6.14], "Hf28": [8.53, -0.19, 9.1], "Hf29": [0.55, 10.45, 7.16], "Hf30": [2.9, 3.01, 6.3], "Hf31": [6.69, 1.67, 5.87], "Hf32": [3.79, 6.57, 0.07], "Hf33": [2.6, 7.97, 8.03], "Hf34": [10.46, 7.96, 4.89], "Hf35": [9.47, 9.7, 1.72], "Hf36": [1.23, 9.52, 10.48], "Hf37": [2.37, 10.08, 3.18], "Hf38": [0.43, 5.35, 0.76], "Hf39": [8.85, 2.06, 0.38], "Hf40": [9.8, 7.6, 8.19], "Hf41": [8.47, 5.2, 6.17], "O42": [7.37, 1.32, 10.04], "O43": [5.61, 3.12, 9.79], "O44": [8.56, 1.0, 2.12], "O45": [9.34, 3.96, -0.15], "O46": [6.26, 10.12, 8.63], "O47": [1.96, 6.53, 0.77], "O48": [9.52, 6.05, 1.44], "O49": [4.96, 7.33, 1.59], "O50": [9.13, 8.64, 3.42], "O51": [10.24, 9.81, 8.72], "O52": [1.07, 6.51, 4.94], "O53": [5.51, 7.72, 10.0], "O54": [2.69, 1.59, 3.19], "O55": [4.2, 3.96, 3.42], "O56": [10.38, 6.22, 6.79], "O57": [1.9, 4.11, 4.96], "O58": [4.45, 4.78, 0.48], "O59": [4.18, 9.16, 7.9], "O60": [0.35, -0.11, 5.1], "O61": [10.02, 4.21, 5.24], "O62": [8.95, 3.92, 7.9], "O63": [4.89, 0.15, 2.99], "O64": [1.16, 4.1, 10.24], "O65": [5.64, 5.45, 8.22], "O66": [8.44, 1.53, 4.71], "O67": [5.61, 9.82, 0.44], "O68": [3.46, 6.46, 3.61], "O69": [-0.24, 8.7, 0.62], "O70": [7.01, 5.95, 2.56], "O71": [1.09, 4.65, 2.64], "O72": [3.33, 3.12, 8.55], "O73": [2.4, 1.25, 7.08], "O74": [1.44, 8.68, 6.45], "O75": [8.18, 8.29, 9.41], "O76": [8.15, 6.2, 7.97], "O77": [7.16, 3.35, 1.19], "O78": [6.3, 2.51, 3.73], "O79": [7.91, 8.2, 1.21], "O80": [7.03, 3.76, 5.82], "O81": [9.57, 8.8, 6.56], "O82": [0.73, 0.12, 2.37], "O83": [0.29, 2.5, 1.15], "O84": [4.73, 2.02, 1.36], "O85": [9.45, 0.06, -0.01], "O86": [5.92, 10.25, 5.67], "O87": [3.42, 6.95, 6.39], "O88": [2.99, 6.09, 9.05], "O89": [5.65, 2.14, 7.56], "O90": [9.93, 6.18, 9.88], "O91": [-0.16, 1.77, 6.82], "O92": [1.49, 4.33, 7.38], "O93": [4.53, 2.18, 5.2], "O94": [6.24, 8.18, 3.67], "O95": [9.89, 1.83, 9.33], "O96": [4.4, 0.63, 9.7], "O97": [8.98, 3.76, 2.75], "O98": [2.82, 10.04, 1.22], "O99": [1.99, 10.06, 8.61], "O100": [8.11, 1.12, 7.39], "O101": [6.15, 7.59, 7.14], "O102": [7.46, 5.95, 10.43], "O103": [1.76, 1.18, 10.21], "O104": [3.13, 8.56, 10.18], "O105": [1.31, 8.53, 3.74], "O106": [0.9, 7.92, 9.18], "O107": [0.13, 2.37, 3.92], "O108": [3.63, 9.02, 4.52], "O109": [5.69, 5.81, 4.9], "O110": [8.69, 6.62, 4.74], "O111": [4.43, 4.34, 6.48], "Si112": [10.55, 3.86, 3.59]}}, "gap_in_hse06_ev": 5.89, "gap_in_r2scan_ev": 4.81, "levels": [{"charges": "+1/0", "above_valence_edge_in_hse06_ev": 4.91, "below_conduction_edge_in_hse06_ev": 0.98, "above_valence_edge_in_r2scan_ev": 3.93}, {"charges": "0/−1", "above_valence_edge_in_hse06_ev": 3.14, "below_conduction_edge_in_hse06_ev": 2.74, "above_valence_edge_in_r2scan_ev": 2.42}, {"charges": "+1/−1", "above_valence_edge_in_hse06_ev": 4.02, "below_conduction_edge_in_hse06_ev": 1.86, "above_valence_edge_in_r2scan_ev": 3.17}], "vertical_levels": [{"from_charge": "0", "to_charge": "+1", "above_valence_edge_in_hse06_ev": 0.98, "below_conduction_edge_in_hse06_ev": 4.91}, {"from_charge": "0", "to_charge": "−1", "above_valence_edge_in_hse06_ev": 4.99, "below_conduction_edge_in_hse06_ev": 0.9}, {"from_charge": "−1", "to_charge": "0", "above_valence_edge_in_hse06_ev": 1.49, "below_conduction_edge_in_hse06_ev": 4.4}], "u_by_charge_in_hse06_ev": {"0": -1.77}, "states_in_hse06": [{"charge": "+1", "unpaired_electrons": 0, "lowest_of_the_charges_tried_at_fermi_levels": "below 4.02 eV", "formation_energy_in_r2scan_ev": -0.99, "correction_included_in_hse06_ev": 0.16, "bonds_of_the_added_Si": "O at 1.63, O at 1.63, O at 1.65, O at 1.67 Å", "unpaired_electrons_tried_in_either_method": [0], "starts": {"HSE06": 1, "r²SCAN": 7}, "largest_force_ev_per_angstrom": 0.043, "relaxed_positions_of_atoms_that_moved_over_0.15_angstrom": {"Al22": [8.01, 5.0, 1.33], "O47": [1.99, 6.37, 0.86], "O61": [10.08, 4.23, 5.08], "O71": [0.9, 4.67, 2.81]}}, {"charge": "0", "unpaired_electrons": 1, "carriers": "on or beside the defect", "formation_energy_in_r2scan_ev": 2.94, "bonds_of_the_added_Si": "O at 1.62, O at 1.64, O at 1.67 Å", "atoms_with_most_spin": [{"atom": "Si112", "spin": 0.59}, {"atom": "O71", "spin": 0.12, "from_the_added_atom_angstrom": 2.7, "bonds": "Al at 1.77, Al at 1.92, Hf at 2.18 Å"}], "unpaired_electrons_tried_in_either_method": [1], "starts": {"HSE06": 1, "r²SCAN": 15}, "largest_force_ev_per_angstrom": 0.026, "relaxed_positions_of_atoms_that_moved_over_0.15_angstrom": {"Al11": [7.94, 2.15, 3.2], "Al19": [2.87, 4.74, 3.44], "Al22": [7.98, 4.99, 1.31], "Al23": [1.23, 2.24, 2.52], "Al25": [5.41, 4.08, 4.98], "Hf35": [9.61, 9.79, 1.76], "Hf38": [0.46, 5.14, 0.84], "O54": [2.74, 1.67, 3.33], "O55": [4.48, 3.95, 3.42], "O57": [2.03, 4.18, 4.93], "O71": [1.72, 4.07, 2.27], "O78": [6.34, 2.06, 3.73], "O82": [0.77, 0.42, 2.39], "O97": [8.8, 3.7, 2.88], "O107": [0.1, 2.56, 3.91], "Si112": [10.23, 3.88, 3.63]}}, {"charge": "−1", "unpaired_electrons": 0, "carriers": "on or beside the defect", "lowest_of_the_charges_tried_at_fermi_levels": "above 4.02 eV", "formation_energy_in_r2scan_ev": 5.35, "correction_included_in_hse06_ev": 0.11, "bonds_of_the_added_Si": "O at 1.66, O at 1.71, O at 1.73, Hf at 2.85 Å", "unpaired_electrons_tried_in_either_method": [0, 2], "starts": {"HSE06": 1, "r²SCAN": 18}, "largest_force_ev_per_angstrom": 0.037, "relaxed_positions_of_atoms_that_moved_over_0.15_angstrom": {"Al11": [7.99, 2.09, 3.27], "Al12": [4.61, 2.02, 3.32], "Al13": [7.93, 7.4, 3.15], "Al17": [-0.44, 1.5, 5.15], "Al19": [2.95, 4.67, 3.39], "Al22": [7.96, 4.98, 1.29], "Al23": [1.3, 2.23, 2.54], "Al25": [5.45, 4.08, 5.01], "Al27": [0.79, 5.24, 5.97], "Hf32": [3.65, 6.54, 0.16], "Hf35": [9.63, 9.81, 1.76], "Hf38": [0.44, 5.03, 1.07], "O47": [1.88, 6.36, 0.94], "O54": [2.78, 1.62, 3.41], "O55": [4.57, 3.91, 3.43], "O57": [2.1, 4.16, 4.89], "O60": [0.48, 0.01, 5.08], "O61": [10.02, 4.22, 5.08], "O66": [8.57, 1.46, 4.82], "O68": [3.55, 6.33, 3.58], "O71": [1.99, 3.9, 2.15], "O78": [6.37, 1.93, 3.75], "O80": [7.09, 3.71, 5.68], "O82": [0.81, 0.41, 2.36], "O93": [4.63, 2.26, 5.27], "O97": [8.7, 3.67, 2.88], "O107": [0.11, 2.58, 3.86], "Si112": [10.25, 3.96, 3.41]}}]}